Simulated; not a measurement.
{"formula": "ZnGeAs2", "space_group": "I-42d", "property": "the elastic constants, and the bulk, shear and Young's moduli", "method": {"name": "small strains, starting from the crystal as relaxed in r²SCAN", "program": "our DFT code", "run_in": "r²SCAN", "as_run": ["Our DFT code strained the relaxed crystal, in r²SCAN."], "in_general": "The cell is strained slightly along each independent direction, its atoms are relaxed, and the elastic constants are read from the stresses, in the ground state's own method and magnetic order. The moduli are Hill's means for a dense polycrystal at 0 K. They say how a perfect crystal gives at first, and nothing of when it yields or breaks. Our DFT code, VASP or ABINIT gives the forces and stresses, and our own scripts fit the constants to them. Outside our DFT code they also relax the atoms, and they correct VASP's stress for its cutoff."}, "notes": ["Our DFT code strained the relaxed crystal, in r²SCAN."], "values": {"bulk_modulus_in_GPa": 70, "shear_modulus_in_GPa": 44, "Young's_modulus_in_GPa": 109}, "structure": {"cell": {"a": 5.672, "c": 11.203}, "sites": [["Zn", "4a", 0, 0, 0], ["Ge", "4b", 0, 0, 0.5], ["As", "8d", 0.2509, 0.25, 0.125]], "relaxed_in": "r²SCAN", "starting_structure": "a measured one from the Crystallography Open Database"}, "notes_on_the_results": {"notes": ["Elastic constants in GPa (atoms relaxed under strains of about 1%, x along a and y in the plane of a and b): C₁₁ = 110, C₁₂ = 49.1, C₁₃ = 50.0, C₃₃ = 110, C₄₄ = 57.1, C₆₆ = 55.9.", "A polycrystal, by Hill's mean: bulk modulus 69.8 GPa, shear modulus 44.0 GPa, Young's modulus 109 GPa, Poisson's ratio 0.24."]}, "run_times": {"this_calculation": ["Our DFT code, r²SCAN relaxation in a fixed cell for the elastic constants, 4 runs (8 atoms, 288 k-points): from 37 s (5 steps) to 65 s (4 steps) on 16 vCPUs, summing to 3.2 min."]}}